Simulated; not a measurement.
{"formula": "Gd6WO12", "space_group": "R-3", "property": "orbital make-up of the electronic states", "method": {"name": "r²SCAN, with Löwdin's projections of the states", "program": "our DFT code", "known_error": "In our tests on 61 crystals, our DFT code and VASP agreed within 0.05 eV on a centre and 1 point on a share nine times in ten, but another choice of orbitals often changes a share by 10 to 60% of itself, and typically moves a centre by 0.1 eV, or by 0.3 for an early metal's d and 0.7 for a metal's p."}, "notes": ["Our DFT code projects the states on free atoms' orbitals, made orthogonal by Löwdin's method, and our own script averages over energy, so counts and shares are approximate.", "A shell's centre is the mean energy of the middle 80% of its filled states, over all its element's atoms, and its marks are the means around their 10% and 90% points. Its count includes its share of the bonds, so a formally empty shell has one too.", "What a shell has below the lowest energy that is counted, as in the 2s bands of N, O and F, is left out, so its count can be short.", "r²SCAN puts Gd's filled 4f states about 3 eV too high, and its empty ones too low.", "Energies are from the valence-band top, and states are counted down to −12 eV. A shell may have gaps between its marks, so its centre is a mean and needn't be a level. Weight in a distant band can pull a mark far out, and the centre too.", "The shares of the highest filled and the lowest empty state are means over any states that are degenerate with them. Those within 0.3 eV can differ, since a flatter band nearby can outweigh that state.", "The rest of the states lies in shells that aren't named, such as most elements' outer s, or in no orbital, as between the atoms. Most metals' empty p shells aren't projected on, so their neighbours' counts and shares take in part of that weight.", "The d shell of Gd is wide enough to take in part of the neighbours' states, so its weight in the filled states can be too high.", "These states are calculated without spin–orbit coupling, which would split Gd 4f and W 5d.", "The remaining notes are on the crystal's structure and ground state.", "In a wide-gap oxide of Ti, V, Nb, Ta, Mo or W, the gap in r²SCAN is typically 0 to 15% below the measured edge of absorption, by our tests.", "With spin–orbit coupling a gap in r²SCAN is usually too narrow, so it needn't be nearer the real one than the gap without.", "r²SCAN can choose the wrong magnetic order, or give one to a crystal that really has none."], "values": {"filled_shells": {"Gd 5d": {"electrons_per_atom": 1.2, "centre_eV": -2.37, "lower_mark_eV": -3.9, "upper_mark_eV": -1.0}, "Gd 4f": {"electrons_per_atom": 7.1, "centre_eV": -2.07, "lower_mark_eV": -2.5, "upper_mark_eV": -1.3}, "W 5d": {"electrons_per_atom": 3.0, "centre_eV": -4.48, "lower_mark_eV": -4.9, "upper_mark_eV": -3.3}, "O 2p": {"electrons_per_atom": 4.9, "centre_eV": -1.98, "lower_mark_eV": -4.1, "upper_mark_eV": -0.5}}, "shares_within_0.3_eV_of_the_valence_band_top_percent": {"O 2p": 79, "Gd 4f": 15, "Gd 5d": 3, "the rest": 3}, "shares_within_0.3_eV_of_the_conduction_band_bottom_percent": {"W 5d": 62, "O 2p": 25, "Gd 5d": 7, "Gd 4f": 2, "the rest": 5}, "shares_of_the_highest_filled_state_percent": {"O 2p": 80, "Gd 4f": 15, "Gd 5d": 2, "the rest": 3}, "shares_of_the_lowest_empty_state_percent": {"W 5d": 62, "O 2p": 24, "Gd 5d": 7, "Gd 4f": 2, "the rest": 5}}, "structure": {"cell": {"a": 9.896, "c": 9.472}, "sites": [["Gd", "18f", 0.0441, 0.2558, 0.6448], ["W", "3a", 0, 0, 0], ["O", "18f", 0.034, 0.2242, 0.4013], ["O", "18f", 0.0386, 0.1808, 0.8893]], "relaxed_in": "r²SCAN", "starting_structure": "a calculated one from the Materials Project"}, "ground_state": {"method": "r²SCAN", "program": "our DFT code", "energy_above_hull_meV_per_atom": 0, "magnetic_order": "antiferromagnetic"}, "run_times": {"this_property": ["Our DFT code, r²SCAN single point with density of states (19 atoms, 4×4×4 k-mesh, 9×9×9 k-mesh for the density of states, spin-polarised): 2.3 min on 16 vCPUs (Intel Xeon)."]}}